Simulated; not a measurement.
{"formula": "Mg2Au3Al2", "space_group": "C2/m", "property": "orbital make-up of the electronic states", "method": {"name": "r²SCAN, with Löwdin's projections of the states", "program": "our DFT code", "known_error": "In our tests on 61 crystals, our DFT code and VASP agreed within 0.05 eV on a centre and 1 point on a share nine times in ten, but another choice of orbitals often changes a share by 10 to 60% of itself, and typically moves a centre by 0.1 eV, or by 0.3 for an early metal's d and 0.7 for a metal's p."}, "notes": ["Our DFT code projects the states on free atoms' orbitals, made orthogonal by Löwdin's method, and our own script averages over energy, so counts and shares are approximate.", "A shell's centre is the mean energy of the middle 80% of its filled states, over all its element's atoms, and its marks are the means around their 10% and 90% points. Its count includes its share of the bonds, so a formally empty shell has one too.", "Energies are from the Fermi level, and states are counted down to −12 eV, or −17 for Al 3p. A shell may have gaps between its marks, so its centre is a mean and needn't be a level. Weight in a distant band can pull a mark far out, and the centre too.", "Densities of states are of both spins, and are converged to about 5%, except beside narrow peaks and in dips. Those at the Fermi level are averaged over about 0.1 eV, so beside a steep edge they take in its tail.", "These states are calculated without spin–orbit coupling, which would split Au 5d."], "caution": "Some of these results are doubtful; see the notes after them.", "structure": {"cell": {"a": 7.835, "b": 4.527, "c": 7.617, "beta": 110.28}, "sites": [["Mg", "4i", 0.3803, 0, 0.1386], ["Au", "2a", 0, 0, 0], ["Au", "4i", 0.2392, 0, 0.7232], ["Al", "4i", 0.1265, 0, 0.3732]], "relaxed_in": "r²SCAN", "starting_structure": "a calculated one from the Alexandria database"}, "values": {"filled_shells": {"Au 5d": {"electrons_per_atom": 9.7, "centre_eV": -5.69, "lower_mark_eV": -6.8, "upper_mark_eV": -4.4}, "Al 3p": {"electrons_per_atom": 2.6, "centre_eV": -3.86, "lower_mark_eV": -7.6, "upper_mark_eV": -0.7}}, "states_at_the_fermi_level_per_eV_per_atom": 0.32, "mean_states_per_eV_per_atom_in_ranges_from_the_fermi_level": {"−1.5 to 0 eV": 0.27, "−0.3 to 0 eV": 0.31, "0 to 0.3 eV": 0.34, "0 to 1.5 eV": 0.28}, "shares_at_the_fermi_level_percent": {"Al 3p": 38, "Au 5d": 9, "the rest": 53}, "states_at_the_fermi_level_per_eV_per_atom_of_its_element": {"Au 5d": 0.069, "Al 3p": 0.42}}, "ground_state": {"method": "r²SCAN", "program": "our DFT code", "energy_above_hull_meV_per_atom": 69, "magnetic_order": "none"}, "notes_on_the_results": {"notes": ["Within 1.5 eV of the Fermi level the density of states, per eV and atom and averaged over about 0.1 eV, is highest (0.35) at +0.15 eV. Within 1.5 eV of the Fermi level it is lowest (0.24) at +0.85 eV.", "The rest of the states lies in shells that aren't named, such as most elements' outer s, or in no orbital, as between the atoms. At the Fermi level it is so large that the named shells are a poor description. Most metals' empty p shells aren't projected on, so their neighbours' counts and shares take in part of that weight.", "The remaining notes are on the crystal's structure and ground state.", "The crystal's structure is within 0.1 Å of space group R-3m.", "The crystal's relaxation began in space group P-1 with 7 atoms in the primitive cell, and ended within 0.03 Å of the higher symmetry of space group C2/m."]}, "run_times": {"this_property": ["Our DFT code, r²SCAN single point with density of states (7 atoms, 450 k-points, 2,754-point k-mesh for the density of states): 43 s on 16 vCPUs (AMD EPYC)."]}}